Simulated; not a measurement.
{"formula": "K2Ba(CO3)2", "space_group": "R-3m", "property": "band gap", "method": {"name": "HSE06, without phonons or spin–orbit coupling, but for the values that name the coupling", "program": "dft", "known_error": "In our tests on crystals other than halides to which it gave 4 to 6 eV, HSE06 missed 14 measured band gaps by 0.4 eV on average, nearly always too narrow, and 28 edges of absorption by as much, either way."}, "values": {"band_gap_eV": 5.04, "gap_type": "direct", "valence_top_at": "Γ", "conduction_bottom_at": "Γ", "least_direct_gap_eV": 5.04, "band_gap_with_spin_orbit_eV": 5.04}, "structure": {"cell": {"a": 5.514, "c": 20.338}, "sites": [["K", "6c", 0, 0, 0.1978], ["Ba", "3a", 0, 0, 0], ["C", "6c", 0, 0, 0.424], ["O", "18h", 0.135, 0.865, 0.5761]], "relaxed_in": "r²SCAN", "starting_structure": "a calculated one, made by putting other elements into a structure from the Materials Project or the Crystallography Open Database and relaxing it with the learned potential PET-OMat"}, "ground_state": {"method": "r²SCAN", "program": "dft", "energy_above_hull_meV_per_atom": 36, "band_gap_eV": 3.83, "magnetic_order": "none"}, "notes_on_the_results": {"notes": ["Spin–orbit coupling doesn't change the gap in r²SCAN on this structure, and so is taken not to change HSE06's."]}, "run_times": {"this_property": ["HSE06 single point with band energies (11 atoms, 36 k-points, bands at 2 k-points): 17 s on 16 vCPUs (Intel Xeon).", "r²SCAN+SOC single point with band energies (11 atoms, 4×4×4 k-mesh, with a search for the band edges over many further k-points): 8 s on 16 vCPUs (Intel Xeon).", "Together these used 6.7 vCPU-minutes.", "Of these, the runs added for a study of the band edges with spin–orbit coupling (methods run: r²SCAN+SOC) used 2.1 vCPU-minutes.", "A calculation may also rest on runs that weren't added for it."]}}